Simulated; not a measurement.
{"molecule": "Cu(acac)(SMe2)", "what": "The cross section and rate for the ionisation of (acetylacetonato)(dimethyl sulfide)copper by electrons, with its polarisability, in the gas", "formula": "C7H13CuO2S", "ligands": {"acac": "acetylacetonato", "SMe2": "dimethyl sulfide"}, "about": "Each species is calculated as one molecule in vacuum, in its lowest form found. Molecules are chosen to fill series, and some have never been made.", "series": ["The ions of Cu(SMe2)X, in the gas", "The ions of Cu(acac)L (L neutral), in the gas"], "method": {"structure": "The lowest form found of the neutral, a singlet, from starts that the learned potential OrbMol-v2 proposed. It was relaxed in ωB97X-D3(BJ), in PySCF.", "cross_section": "The binary-encounter-Bethe (BEB) model of Kim and Rudd (Phys. Rev. A 50, 3954), a formula with no fitted constant, on the binding and kinetic energies of Hartree–Fock orbitals from PySCF 2.15.1. Those are in def2-TZVP. The level with the largest share (93%) of the orbital that ωB97X-D3(BJ)'s ion lacks is moved to ωB97M-V's vertical ionisation energy, as is any that lies above that, and the others keep Hartree–Fock's energies, which are often too deep. The rates depend strongly on those levels, so they're rougher than the peak. It's the total over all the ions that a collision gives, but leaves out excitation followed by autoionisation. Orbitals of like energies are listed together. Atoms beyond Ne have that basis uncontracted, and SBKJC core potentials, after Huo and Kim (Chem. Phys. Lett. 319, 576). Ionisation from those cores is left out.", "on_G₀W₀'s_levels": "The same sum, on ωB97X-D3(BJ)'s orbitals in that basis, with their binding energies from PySCF's G₀W₀ (density-fitted, by analytic continuation), and with no level moved. Each estimates a band of the photoelectron spectrum, without spin–orbit coupling, though beyond about 20 eV a real band often breaks up into satellites. Levels that DFT puts deeper than 40 eV only keep DFT's energies, and are marked so. A level's make-up is Löwdin's, in the free atoms' orbitals.", "dipole_and_polarisability": "ωB97M-V without its VV10 term, in PySCF, with all electrons in x2c-TZVPPall and diffuse functions. The polarisability is the electronic part alone, from the dipole in small static fields."}, "checks_against_measurements": ["On 1 measured peak cross section of a transition metal's compound, BEB on Hartree–Fock's levels is off by 0.30 Å² (2.0%), but that is too few to judge. BEB on G₀W₀'s levels is off by 9.7%.", "The rates, and the cross sections away from the peak, aren't checked.", "On 23 measured first photoelectron bands of transition metals' compounds (mostly closed shells), G₀W₀ is off by a mean of 0.25 eV (2.6%) and at most 0.7 eV, which passes the limit of 5% that was set beforehand. Their deeper levels aren't checked.", "On 16 measured polarisabilities (of hydrides, halides, three metallocenes and OsO4), ωB97M-V is off by a mean of 0.31 Å³ (3.6%), which passes the limit of 6% that was set beforehand, as do its trends. It had no case like this one, so this counts as unchecked."], "doubts": ["Some of these results are doubtful; see the notes after them."], "vertical_ionisation_energy_eV": {"ωB97M-V": 7.27, "PBE0-D3(BJ)": 7.01, "r²SCAN-D4": 6.83, "B2GP-PLYP-D3(BJ)": 8.09}, "Hartree–Fock_orbitals_[binding_eV,kinetic_eV,electrons]": [[8.2, 40.0, 2], [9.5, 130.8, 2, "moved to the ionisation energy"], [9.9, 93.4, 2], [11.3, 132.9, 2], [11.7, 163.7, 2], [11.8, 190.4, 2], [12.2, 187.2, 2], [12.3, 156.2, 2], [12.6, 144.2, 2], [13.2, 112.1, 2], [13.6, 67.6, 2], [13.9, 90.4, 2], [14.2, 34.0, 2], [14.4, 42.5, 2], [14.5, 49.7, 2], [14.7, 32.9, 2], [15.4, 30.5, 2], [15.5, 48.3, 2], [15.9, 31.4, 2], [16.0, 27.5, 2], [16.4, 27.5, 2], [17.0, 24.7, 2], [17.2, 31.6, 4], [17.6, 56.3, 2], [19.0, 54.0, 2], [21.1, 46.7, 2], [22.9, 26.2, 2], [25.2, 37.7, 2], [26.5, 34.1, 2], [26.8, 39.7, 2], [28.0, 44.0, 2], [29.9, 22.0, 2], [36.3, 70.0, 4], [90.8, 137.2, 6], [139.4, 72.0, 2], [306.1, 435.9, 14], [558.0, 794.4, 4]], "BEB_cross_section_Å²": {"8 eV": 0.0659, "10 eV": 0.605, "12 eV": 1.31, "15 eV": 2.88, "20 eV": 7.42, "30 eV": 15.1, "50 eV": 22.5, "70 eV": 24.8, "100 eV": 25.1, "200 eV": 21.4, "500 eV": 13.5, "1000 eV": 8.42}, "its_peak": {"eV": 88, "Å²": 25.2}, "BEB_rate_coefficient_for_Maxwellian_electrons_m³_per_s": {"kT = 2 eV": {"value": 7.8e-16, "with_the_methods'_highest_and_lowest_ionisation_energies": [6.7e-16, 8.7e-16]}, "kT = 3 eV": {"value": 4.9e-15, "with_the_methods'_highest_and_lowest_ionisation_energies": [4.5e-15, 5.2e-15]}, "kT = 5 eV": {"value": 2.9e-14, "with_the_methods'_highest_and_lowest_ionisation_energies": [2.8e-14, 3e-14]}, "kT = 10 eV": {"value": 1.5e-13, "with_the_methods'_highest_and_lowest_ionisation_energies": [1.5e-13, 1.6e-13]}}, "on_G₀W₀'s_levels": {"G₀W₀_levels_[binding_eV,kinetic_eV,electrons,make-up]": [[7.3, 164.6, 2, "46% Cu 3d, 39% O 2p"], [7.8, 56.8, 2, "54% C 2p, 36% O 2p"], [8.0, 187.8, 2, "64% Cu 3d, 22% S 3p"], [8.6, 239.6, 4, "90% Cu 3d"], [8.7, 214.3, 2, "79% Cu 3d"], [9.8, 125.9, 2, "37% Cu 3d, 32% O 2p"], [10.0, 88.0, 2, "46% O 2p"], [10.7, 82.8, 2, "39% S 3p, 25% Cu 3d"], [11.7, 60.4, 2, "55% O 2p, 26% C 2p"], [12.4, 43.4, 2, "42% C 2p, 33% O 2p"], [12.7, 48.4, 2, "39% S 3p, 25% C 2p"], [13.1, 38.9, 2, "56% C 2p, 30% H 1s"], [13.2, 44.5, 2, "45% C 2p, 20% H 1s"], [13.7, 31.1, 4, "55% C 2p, 28% H 1s"], [13.9, 48.0, 2, "48% C 2p, 39% O 2p"], [14.5, 30.4, 4, "60% C 2p, 20% H 1s"], [15.0, 27.8, 2, "60% C 2p, 36% H 1s"], [15.4, 27.2, 2, "54% C 2p, 24% H 1s"], [15.4, 36.2, 2, "58% C 2p"], [15.6, 52.8, 2, "40% O 2p, 38% C 2p"], [16.0, 24.9, 4, "55% C 2p, 28% H 1s"], [16.8, 52.6, 2, "40% O 2p, 20% C 2p"], [18.6, 46.8, 2, "42% C 2p, 26% C 2s"], [20.4, 27.2, 2, "29% S 3s, 24% H 1s"], [21.9, 38.7, 2, "44% C 2s, 30% C 2p"], [23.3, 40.6, 2, "48% C 2s, 23% H 1s"], [23.5, 35.0, 2, "53% C 2s, 34% H 1s"], [23.9, 44.9, 2, "53% C 2s, 22% C 2p"], [25.8, 21.6, 2, "38% S 3s, 31% C 2s"], [30.6, 70.5, 4, "57% O 2s"], [77.8, 137.1, 6, "100% Cu 3p", "DFT's"], [121.6, 71.9, 2, "99% Cu 3s", "DFT's"], [280.1, 435.5, 14, "99% C 1s", "DFT's"], [521.9, 793.8, 4, "100% O 1s", "DFT's"]], "BEB_cross_section_Å²": {"8 eV": 0.0812, "10 eV": 0.845, "12 eV": 1.97, "15 eV": 4.51, "20 eV": 10.6, "30 eV": 19.8, "50 eV": 28.0, "70 eV": 30.2, "100 eV": 30.1, "200 eV": 25.2, "500 eV": 15.7, "1000 eV": 9.79}, "its_peak": {"eV": 82, "Å²": 30.5}, "BEB_rate_coefficient_for_Maxwellian_electrons_m³_per_s": {"kT = 2 eV": 1.1e-15, "kT = 3 eV": 7.2e-15, "kT = 5 eV": 4.1e-14, "kT = 10 eV": 2e-13}, "agreement": "Its first level, at 7.32 eV, is 1% above ωB97M-V's vertical ionisation energy without its spin–orbit shift. Its peak is 21% above that on Hartree–Fock's levels, and its rate at kT = 3 eV is 47% above theirs."}, "in_ωB97M-V": {"dipole_moment_D": 3.41, "mean_polarisability_Å³": 21.3}, "atoms_in_ωB97X-D3(BJ)_Å": "Cu 0.000 0.000 0.000; C 3.311 -2.626 -0.415; C 2.300 -1.534 -0.705; O 1.419 -1.364 0.191; C 2.418 -0.816 -1.915; C 1.578 0.228 -2.362; C 1.880 0.869 -3.702; O 0.573 0.703 -1.752; H 3.817 -2.400 0.537; H 2.777 -3.579 -0.281; H 4.062 -2.737 -1.209; H 3.240 -1.098 -2.573; H 2.036 1.949 -3.554; H 1.002 0.755 -4.357; H 2.761 0.438 -4.196; C -1.741 2.363 1.254; S -1.595 0.574 1.354; C -0.937 0.401 3.018; H -2.475 2.725 1.989; H -2.089 2.601 0.240; H -0.767 2.844 1.420; H -1.670 0.758 3.755; H -0.746 -0.669 3.178; H 0.008 0.951 3.123", "notes_on_the_results": {"doubts": ["The double hybrid lies 0.81 eV outside the other functionals' range for the vertical ionisation energy. Either side may be wrong, as where one determinant describes a species badly."]}, "run_times": ["ωB97X-D3(BJ) relaxations of a neutral species, with its vibrations, and its single points in four functionals and with spin–orbit coupling, and its ions at that structure, its Hartree–Fock orbitals and its dipole in small fields, in PySCF (24 atoms): 985 s on 16 vCPUs (AMD EPYC).", "ωB97X-D3(BJ) single points of a neutral and its cation, with the neutral's Hartree–Fock orbitals and G0W0 levels, in PySCF (24 atoms): 402 s on 16 vCPUs (AMD EPYC)."]}